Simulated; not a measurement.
{"formula": "Li2ScPuTe4", "space_group": "P2/m", "property": "altermagnetism and spin splitting", "method": {"name": "r²SCAN+rVV10", "program": "dft", "known_error": "Its classing of a given order agreed with a second analysis for all 137 antiferromagnets in our tests, so it is as sure as the calculated order and structure."}, "notes": ["These values belong to the calculated collinear order, which may well not be the real one, and another order would have others.", "The values leave out spin–orbit coupling.", "The remaining notes are on the crystal's structure and ground state.", "A partly filled 5f shell has several states in r²SCAN, and a calculation can end in one that is up to 0.1 eV per atom above the lowest, with another gap and another ranking of the magnetic orders.", "The moments on plutonium are the spins alone, without the orbital moment, which opposes the spin and is usually as large or larger. The real moments on plutonium, and their order, may be quite different, or they may vanish. With five 5f electrons plutonium's real moment is about 1 μB at most, and with six it is zero, so a larger spin here doesn't mean a larger real moment.", "With moments on an open 5f shell, the gap in r²SCAN+rVV10 was typically one to two thirds of HSE06's in our tests, both without spin–orbit coupling, which may narrow them.", "r²SCAN+rVV10 can choose the wrong magnetic order, or give one to a crystal that really has none."], "caution": "The crystal's structure or ground state is in some doubt; see the notes after the results.", "structure": {"cell": {"a": 7.36, "b": 4.276, "c": 7.479, "beta": 109.43}, "sites": [["Li", "1a", 0, 0, 0], ["Li", "1f", 0, 0.5, 0.5], ["Sc", "1e", 0.5, 0.5, 0], ["Pu", "1g", 0.5, 0, 0.5], ["Te", "2m", 0.2533, 0, 0.7661], ["Te", "2n", 0.2448, 0.5, 0.2325]], "relaxed_in": "r²SCAN+rVV10", "starting_structure": "a calculated one from the Alexandria database"}, "values": {"is_altermagnet": false, "largest_spin_moment_within_a_sphere_μB": 4.94}, "ground_state": {"method": "r²SCAN+rVV10", "program": "dft", "energy_above_hull_meV_per_atom": 25, "magnetic_order": "antiferromagnetic"}, "notes_on_the_results": {"notes": ["In the calculated order, spins are opposed in all of the Pu–Pu pairs at 4.28 Å. The real crystal's pattern can be another.", "It isn't an altermagnet, since a translation takes one spin's atoms to the other's, which makes the two spins' bands the same at every k-point. None of the orders that were searched is one.", "The remaining notes are on the crystal's structure and ground state.", "In rougher runs, whose k-points may differ, another magnetic order lies only 2.0 meV per Pu above the one that is given, and has a gap in r²SCAN+rVV10 that is about 0.3 eV narrower."]}}